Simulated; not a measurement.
{"material": "amorphous SiO₂/largely crystalline HfO₂ with an oxide layer of 50% Lu and 50% Tl", "family": "dipole layers between amorphous silica and largely crystalline hafnia", "design": {"dopant": "Tl", "codopant": "Lu", "share": 50}, "added_cations_1e14_per_cm2": {"Lu": 3.63, "Tl": 3.63}, "method": "Learned potentials made this structure. NEP89 quenched the two films, and PET-MAD relaxed them, and then, with every mass set to 25 u, melted the middle of the stack at 5000 K, held it at 3200 K for 4.5 ps, cooled it to 1400 K in 9 ps and then to 100 K, and relaxed it. r²SCAN at 500 eV (PAW, Γ point, dipole correction) then relaxed it for up to 12 steps, towards 0.12 eV/Å. Atoms tagged 0 stayed where the potentials put them, and those tagged 2 moved as one body. The undoped stacks' and crystalline oxides' values were calculated beforehand in the DFT code, with the same PAW files. A threshold shift is the vacuum step of a blank, which is the same stack with a layer of HfO₂, less this stack's.", "check_against_measurements": "This method missed its check: for six elements, differences between mean shifts were 0.32 V off, where 0.25 was allowed and predicting no change gives 0.44. That supports a large change's direction, and not its size. The other quantities are unchecked. No measured shift was compared for Lu. No measured shift was compared for Tl.", "limits": "There is no silicon channel, gate metal or fixed charge, and the layer was put at the interface by hand. The potentials have no explicit long-range electrostatics. PET-MAD's energies favour large dipoles more than r²SCAN's do, so it probably exaggerates differences between layers. The slab's free faces can set its gap. The melt's height is fixed by an assumed volume for each oxide, which the added thickness mostly repeats.", "note": "This is one small glass. Its step scatters from glass to glass by 0.6 to 1.2 V, depending on the layer, so only the mean of many is a prediction. A state's shares are as the DFT code divides it among the atoms, and another division would give other shares.", "zero_of_the_shifts": "The blank only adds HfO₂ to HfO₂, which should shift nothing, yet its vacuum step lies 0.26 ± 0.05 V from that of the stack with no layer, for an unknown cause. So the zero of these shifts is unsure by about that much, and those from the blank were mostly more negative than the measured ones.", "threshold_shift_of_all_cells_V": {"mean": -0.734, "standard_error": 0.084, "cells": 125, "mean_from_the_stack_with_no_layer": -0.454}, "r2SCAN": {"vacuum_step_hafnia_less_silica_eV": -1.151, "slab_gap_eV": 3.34, "highest_filled_state_shares": {"Si": 0.03, "O": 0.66, "Hf": 0.0, "Tl": 0.29, "Lu": 0.01}, "lowest_empty_state_shares": {"Si": 0.0, "O": 0.4, "Hf": 0.6, "Tl": 0.0, "Lu": 0.0}, "threshold_shift_V": -0.681, "largest_force_left_eV_per_angstrom": 0.077, "dopants": {"Lu": {"effective_coordination_number": 4.75, "oxygen_bond_angstrom": 2.191, "share_of_its_oxygens_on_Si": 0.53, "share_of_its_oxygens_on_Hf": 0.4}, "Tl": {"effective_coordination_number": 4.38, "oxygen_bond_angstrom": 2.688, "share_of_its_oxygens_on_Si": 0.79, "share_of_its_oxygens_on_Hf": 0.26}}, "Si_O_Si_bridges": 43, "oxygens_on_one_Si": 10, "O_O_bonds": 0}, "structure_from_the_learned_potentials": {"cell_angstrom": [10.5, 10.5, 29.0], "elements": "Si O O O O Si O Si O O O O O O O O Si O O O O Si Si O Si Si Si Si O O O O O O O O O Si O O O Si Si O O O Si O Si Si Si Si O O Si O O O O O O O Si Si O O Si Si O Si O O Hf O O O Hf O O Hf O Hf Hf Hf O O O Hf Hf Hf O O O O O O O O O O O Hf O Hf Hf O O O Hf Hf O Hf O Hf O O O O O Hf Hf O O O O O Hf O O O O Hf Hf O Hf O O O O O O O Hf Hf Tl O Lu O O Tl Tl Lu Tl Lu O O O Lu O O", "tags": "1111100110011010000000000111011101111111110010011001101101101011000000012121111111212112121212121221222211211111112122222122211122122111222212221111111111111111", "positions_angstrom": [[1.45, 9.378, 11.361], [6.743, 3.699, 12.056], [8.36, 10.203, 12.751], [1.883, 7.855, 10.99], [4.202, 0.005, 10.477], [8.188, 0.898, 6.811], [1.486, 5.811, 5.163], [4.253, 10.181, 12.141], [0.01, 6.295, 12.296], [5.612, 6.841, 7.159], [10.018, 4.666, 8.422], [9.33, 3.367, 11.224], [0.373, 5.431, 14.837], [2.063, 1.444, 7.783], [8.908, 9.319, 10.206], [3.98, 1.221, 5.834], [5.26, 0.381, 6.405], [0.76, 6.857, 7.478], [5.217, 0.581, 8.005], [10.128, 4.132, 5.915], [8.543, 2.496, 7.138], [6.962, 6.324, 7.958], [1.515, 7.2, 6.072], [6.756, 0.891, 5.999], [4.861, 9.972, 9.113], [1.313, 6.387, 11.323], [0.169, 2.443, 11.041], [9.412, 0.847, 13.289], [9.312, 0.175, 5.837], [4.815, 0.899, 13.012], [8.76, 4.714, 13.434], [2.465, 5.612, 12.14], [3.102, 7.544, 6.285], [0.032, 9.093, 12.124], [5.04, 8.819, 12.515], [2.583, 9.987, 12.363], [6.274, 9.367, 9.674], [1.664, 4.628, 15.414], [1.432, 10.241, 9.98], [0.195, 1.872, 9.504], [6.487, 5.541, 9.259], [5.471, 4.188, 12.997], [1.259, 4.335, 5.876], [4.125, 8.691, 8.42], [1.306, 5.686, 9.847], [7.865, 5.227, 7.092], [2.407, 1.551, 6.152], [7.926, 7.759, 12.043], [9.738, 5.981, 13.752], [0.943, 5.465, 8.299], [9.067, 4.085, 7.171], [7.762, 9.151, 9.096], [8.301, 2.119, 13.356], [0.387, 9.993, 7.702], [8.911, 8.963, 11.79], [10.102, 0.554, 14.663], [1.448, 0.438, 5.456], [10.473, 1.248, 12.11], [4.146, 3.726, 12.114], [7.754, 7.709, 8.39], [1.543, 3.198, 11.544], [8.077, 10.421, 8.157], [8.304, 3.528, 12.479], [2.594, 4.039, 12.477], [0.643, 8.482, 5.519], [5.111, 9.277, 6.08], [0.287, 9.986, 6.078], [4.492, 8.036, 6.963], [2.027, 2.975, 5.419], [0.948, 0.635, 8.703], [1.867, 4.512, 7.379], [2.373, 3.911, 14.095], [8.471, 9.688, 22.299], [1.042, 0.872, 18.063], [4.591, 9.681, 23.785], [6.202, 0.597, 18.098], [10.173, 0.918, 19.659], [8.764, 7.918, 18.231], [7.075, 2.358, 16.207], [2.406, 6.314, 18.241], [8.762, 0.805, 18.202], [4.916, 7.965, 19.778], [0.637, 0.926, 23.396], [2.281, 9.739, 18.289], [7.356, 0.939, 22.016], [5.847, 5.08, 17.692], [8.741, 6.183, 20.159], [5.888, 0.934, 23.409], [7.382, 6.227, 18.489], [3.228, 6.172, 22.305], [3.523, 9.684, 20.047], [1.782, 9.674, 23.823], [6.342, 9.803, 15.081], [4.591, 6.175, 23.787], [3.458, 6.241, 20.1], [1.783, 6.171, 23.824], [0.737, 9.653, 19.875], [7.036, 6.187, 23.837], [1.786, 2.672, 23.823], [0.699, 5.859, 19.322], [4.641, 4.431, 21.822], [0.639, 7.924, 23.4], [4.637, 0.929, 21.824], [0.638, 4.424, 23.399], [2.222, 2.6, 18.28], [3.556, 1.069, 18.185], [4.594, 2.683, 23.778], [6.278, 8.074, 18.121], [7.467, 2.423, 18.024], [10.226, 7.874, 19.629], [0.712, 2.864, 19.573], [4.884, 0.967, 19.683], [3.288, 4.399, 18.279], [9.817, 4.365, 19.733], [9.884, 0.938, 21.812], [3.512, 2.685, 20.168], [9.888, 7.932, 21.816], [4.641, 7.923, 21.827], [9.841, 9.687, 23.77], [5.888, 4.434, 23.411], [8.474, 6.187, 22.305], [5.966, 2.798, 19.414], [7.359, 7.935, 22.019], [7.037, 2.685, 23.831], [7.034, 9.685, 23.829], [1.157, 7.958, 18.105], [4.791, 4.459, 19.627], [8.796, 9.664, 20.215], [2.11, 0.924, 22.008], [9.842, 6.182, 23.778], [8.454, 4.417, 18.21], [8.472, 2.688, 22.301], [3.227, 9.675, 22.306], [3.724, 7.861, 18.136], [7.511, 9.654, 18.692], [2.95, 9.627, 16.418], [9.886, 4.436, 21.816], [2.114, 7.922, 22.015], [7.358, 4.44, 22.021], [2.11, 4.423, 22.01], [8.742, 2.606, 20.162], [9.844, 2.684, 23.772], [5.89, 7.931, 23.414], [3.226, 2.675, 22.301], [2.154, 0.931, 14.786], [1.452, 3.49, 16.559], [4.932, 5.249, 15.703], [6.052, 6.185, 19.984], [5.531, 5.748, 13.386], [4.862, 6.874, 10.827], [10.241, 8.796, 15.713], [4.967, 8.947, 16.423], [5.359, 3.491, 9.403], [6.381, 1.343, 14.444], [5.41, 3.442, 14.436], [2.718, 5.718, 16.114], [8.864, 7.134, 14.43], [6.6, 7.911, 13.745], [6.07, 9.667, 20.138], [5.499, 7.192, 15.525]]}, "structure_after_r2SCAN": {"cell_angstrom": [10.5, 10.5, 29.0], "elements": "Si O O O O Si O Si O O O O O O O O Si O O O O Si Si O Si Si Si Si O O O O O O O O O Si O O O Si Si O O O Si O Si Si Si Si O O Si O O O O O O O Si Si O O Si Si O Si O O Hf O O O Hf O O Hf O Hf Hf Hf O O O Hf Hf Hf O O O O O O O O O O O Hf O Hf Hf O O O Hf Hf O Hf O Hf O O O O O Hf Hf O O O O O Hf O O O O Hf Hf O Hf O O O O O O O Hf Hf Tl O Lu O O Tl Tl Lu Tl Lu O O O Lu O O", "tags": "1111100110011010000000000111011101111111110010011001101101101011000000012121111111212112121212121221222211211111112122222122211122122111222212221111111111111111", "positions_angstrom": [[1.435, 9.374, 11.337], [6.71, 3.55, 11.817], [8.363, 10.284, 12.626], [1.827, 7.856, 10.928], [4.155, -0.013, 10.446], [8.188, 0.898, 6.811], [1.486, 5.811, 5.163], [4.228, 10.078, 12.072], [-0.036, 6.292, 12.2], [5.612, 6.841, 7.159], [10.018, 4.666, 8.422], [9.296, 3.368, 11.054], [0.284, 5.275, 14.64], [2.063, 1.444, 7.783], [8.96, 9.347, 10.146], [3.98, 1.221, 5.834], [5.26, 0.381, 6.405], [0.76, 6.857, 7.478], [5.217, 0.581, 8.005], [10.128, 4.132, 5.915], [8.543, 2.496, 7.138], [6.962, 6.324, 7.958], [1.515, 7.2, 6.072], [6.756, 0.891, 5.999], [4.861, 9.972, 9.113], [1.293, 6.383, 11.283], [0.142, 2.464, 10.907], [9.46, 0.888, 13.184], [9.312, 0.175, 5.837], [4.789, 0.802, 12.925], [8.625, 4.734, 13.217], [2.439, 5.615, 12.123], [3.102, 7.544, 6.285], [0.027, 9.127, 12.128], [4.999, 8.698, 12.369], [2.575, 9.917, 12.356], [6.283, 9.389, 9.675], [1.616, 4.525, 15.177], [1.435, 10.275, 9.99], [0.117, 1.855, 9.399], [6.499, 5.537, 9.26], [5.441, 4.065, 12.75], [1.259, 4.335, 5.876], [4.125, 8.691, 8.42], [1.345, 5.665, 9.826], [7.865, 5.227, 7.092], [2.407, 1.551, 6.152], [7.98, 7.771, 11.92], [9.657, 5.924, 13.613], [0.943, 5.465, 8.299], [9.067, 4.085, 7.171], [7.766, 9.152, 9.087], [8.35, 2.148, 13.219], [0.387, 9.993, 7.702], [8.924, 9.008, 11.726], [10.112, 0.575, 14.564], [1.448, 0.438, 5.456], [10.522, 1.299, 12.018], [4.102, 3.667, 11.862], [7.754, 7.709, 8.39], [1.514, 3.246, 11.319], [8.077, 10.421, 8.157], [8.265, 3.502, 12.293], [2.575, 4.011, 12.289], [0.643, 8.482, 5.519], [5.111, 9.277, 6.08], [0.287, 9.986, 6.078], [4.492, 8.036, 6.963], [2.027, 2.975, 5.419], [0.948, 0.635, 8.703], [1.867, 4.512, 7.379], [2.328, 3.769, 13.885], [8.661, 9.503, 21.876], [1.215, 0.731, 17.692], [4.78, 9.496, 23.363], [6.362, 0.423, 17.701], [10.331, 0.755, 19.241], [8.941, 7.746, 17.8], [7.143, 2.241, 15.87], [2.539, 6.139, 17.879], [8.925, 0.64, 17.785], [5.108, 7.777, 19.374], [0.826, 0.742, 22.974], [2.415, 9.573, 17.937], [7.546, 0.754, 21.593], [6.057, 4.875, 17.348], [8.921, 6.008, 19.736], [6.078, 0.749, 22.987], [7.58, 6.058, 18.078], [3.418, 5.987, 21.882], [3.702, 9.511, 19.654], [1.971, 9.489, 23.401], [6.437, 9.6, 14.808], [4.78, 5.991, 23.364], [3.65, 6.017, 19.69], [1.973, 5.986, 23.401], [0.894, 9.487, 19.476], [7.226, 6.003, 23.415], [1.976, 2.488, 23.4], [0.879, 5.68, 18.965], [4.83, 4.247, 21.399], [0.829, 7.74, 22.978], [4.827, 0.744, 21.402], [0.828, 4.239, 22.977], [2.403, 2.447, 17.936], [3.724, 0.891, 17.775], [4.784, 2.499, 23.356], [6.442, 7.879, 17.729], [7.644, 2.276, 17.655], [10.372, 7.707, 19.217], [0.899, 2.686, 19.231], [5.062, 0.784, 19.262], [3.554, 4.227, 17.768], [10.008, 4.185, 19.316], [10.073, 0.754, 21.39], [3.676, 2.532, 19.735], [10.078, 7.748, 21.394], [4.831, 7.739, 21.404], [10.031, 9.503, 23.348], [6.077, 4.249, 22.989], [8.664, 6.003, 21.882], [6.152, 2.61, 19.055], [7.549, 7.751, 21.597], [7.226, 2.5, 23.409], [7.223, 9.5, 23.406], [1.304, 7.779, 17.729], [5.004, 4.295, 19.203], [8.961, 9.477, 19.784], [2.3, 0.739, 21.586], [10.032, 5.997, 23.355], [8.648, 4.238, 17.801], [8.662, 2.504, 21.878], [3.416, 9.49, 21.884], [3.859, 7.69, 17.784], [7.677, 9.479, 18.258], [3.0, 9.44, 16.048], [10.075, 4.251, 21.393], [2.304, 7.738, 21.592], [7.548, 4.256, 21.598], [2.3, 4.239, 21.587], [8.921, 2.429, 19.742], [10.034, 2.499, 23.35], [6.079, 7.746, 22.991], [3.416, 2.491, 21.879], [2.218, 0.904, 14.656], [1.425, 3.438, 16.363], [4.922, 5.024, 15.495], [6.255, 6.009, 19.591], [5.542, 5.624, 13.094], [4.696, 6.768, 10.663], [10.496, 8.693, 15.302], [5.022, 8.784, 16.118], [5.689, 3.351, 9.248], [6.473, 1.146, 14.182], [5.4, 3.302, 14.171], [2.686, 5.633, 15.785], [8.789, 7.041, 14.344], [6.596, 7.703, 13.547], [6.252, 9.482, 19.722], [5.461, 6.977, 15.287]]}, "run_times": ["melt and quench of 2 cells with the learned potential PET-MAD, 64 runs (160 atoms): 1,968 to 5,215 s each on 4 vCPUs (AMD EPYC, Intel Xeon).", "r²SCAN relaxation, 125 runs (160 atoms): 128 to 1,288 s each on 16 vCPUs (AMD EPYC, Intel Xeon).", "HSE06 single point, 4 runs (160 atoms): 514 to 918 s each on 16 vCPUs (AMD EPYC, Intel Xeon)."]}